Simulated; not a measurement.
{"formula": "LiCa4B3N6", "space_group": "Im-3m", "property": "Raman spectrum", "method": {"name": "harmonic modes at Γ, from force constants, Born charges and Raman tensors by perturbation theory in r²SCAN, with Placzek's formula for a powder's areas at 532 nm and 300 K, off resonance", "program": "The DFT code, with our own scripts for the modes, their symmetries and their areas", "known_error": "In our tests on 40 insulators, half of 110 measured Raman lines were met within 1.4%, and nine in ten within 7%; the line of largest area was the one that is measured strongest in 8 of 10 crystals (whose spectra we took from memory), and no efficiency was set against a measured one."}, "notes": ["Strongest means of largest area. Widths aren't calculated, and a narrow line may stand taller.", "Only a few kinds of bond are examined in naming a mode's motion, so it may also stretch others.", "The remaining notes are on the crystal's structure and ground state.", "The gap in r²SCAN is typically 20 to 30% too narrow, by our tests."], "structure": {"cell": {"a": 7.085}, "sites": [["Li", "2a", 0, 0, 0], ["Ca", "8c", 0.25, 0.25, 0.25], ["B", "6b", 0, 0.5, 0.5], ["N", "12e", 0.312, 0, 0]], "relaxed_in": "r²SCAN", "starting_structure": "a measured one from the Crystallography Open Database"}, "values": {"lines_allowed_by_symmetry": 3, "strongest_line_cm-1": 1096, "strongest_line_percent_of_area": 82, "strongest_line_efficiency_1e-9_per_cm_per_sr": 330, "total_efficiency_1e-9_per_cm_per_sr": 410, "lines": [{"frequency_cm-1": 369, "symmetry": "T2g", "area_percent_of_strongest": 19, "kinetic_energy_and_motion": "N 100%; turns BN₂ groups"}, {"frequency_cm-1": 1081, "symmetry": "Eg", "area_percent_of_strongest": 3, "kinetic_energy_and_motion": "N 100%; stretches B–N symmetrically"}, {"frequency_cm-1": 1096, "symmetry": "A1g", "area_percent_of_strongest": 100, "kinetic_energy_and_motion": "N 100%; stretches B–N symmetrically"}], "optical_modes_by_where_symmetry_allows_them": {"Raman": "A1g + Eg + T2g", "infrared": "6T1u", "neither Raman nor infrared": "A2u + Eu + T1g + 3T2u"}, "mean_electronic_permittivity": 4.09}, "ground_state": {"method": "r²SCAN", "program": "dft", "energy_above_hull_meV_per_atom": 0, "magnetic_order": "none"}, "notes_on_the_results": {"notes": ["In the vibration at 1096 cm⁻¹, with the largest move of an atom taken as 0.1 Å, the first-order changes of length include +0.10 Å for B–N (1.33 Å long), −0.10 Å for Li–N (2.21 Å long) and −0.02 Å for Ca–N (2.54 Å long).", "A separate calculation of its harmonic spectrum, by frozen waves, found no imaginary mode at its own wavevectors."]}, "run_times": {"this_property": ["r²SCAN DFPT Γ-point phonons, permittivity and Born charges with their ground state (14 atoms, 4×4×4 k-mesh, further k-points of its own for the field's response): 49 s on 4 vCPUs (Intel Xeon 6975P-C).", "r²SCAN DFPT Raman tensors and χ⁽²⁾ with their ground state (14 atoms, 3×3×3 k-mesh, further k-points of its own for the field's response): 26 s on 16 vCPUs (Intel Xeon).", "Together these used 10 vCPU-minutes."]}}